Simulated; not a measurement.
{"formula": "Li3MnH7", "space_group": "Cm", "property": "effective masses", "method": {"name": "r²SCAN without spin–orbit coupling or phonons, as the bare bands' conductivity masses, averaged over each edge's carriers at 300 K", "program": "The DFT code and BoltzTraP2 26.3.1", "known_error": "We have no test on magnets or on bands as narrow as its holes', whose masses depend strongly on the functional, and whose real carriers often hop as small polarons."}, "notes": ["A carrier's mass is the harmonic mean over directions.", "The distance to the next band is the least at one k-point, among the states within 0.1 eV of the edge.", "The moments are held in their order, which a real crystal may have lost at 300 K. Another order, even of nearly the same energy, can halve or double a heavy mass.", "Values are capped at 50 mₑ. A heavier mass is only rough, and the interpolation's noise can make it far too light.", "The remaining notes are on the crystal's structure and ground state.", "r²SCAN can choose the wrong magnetic order, or give one to a crystal that really has none."], "caution": "Some of these results are doubtful; see the notes after them.", "values": {"electron_mass_mₑ": 1.8, "electron_masses_by_direction_mₑ": {"at 4° from [10−1]": 1.1, "at 23° from the normal to the bc plane": 1.5, "along b": "over 50"}, "electron_density_of_states_mass_mₑ": 2.8, "effective_density_of_conduction_states_at_300_K_per_cm3": 1.2e+20, "distance_to_the_next_conduction_band_of_its_spin_eV": 1.21, "hole_mass_mₑ": 40, "hole_masses_by_direction_mₑ": {"at 13° from the normal to the bc plane": 24, "along b": "over 50", "at 13° from c": "over 50"}, "hole_density_of_states_mass_mₑ": 19, "effective_density_of_valence_states_at_300_K_per_cm3": 2.1e+21, "distance_to_the_next_valence_band_of_its_spin_eV": 0.7}, "structure": {"cell": {"a": 6.711, "b": 7.02, "c": 4.691, "beta": 134.5}, "sites": [["Li", "2a", 0, 0, 0], ["Li", "4b", 0.0331, 0.2686, 0.5139], ["Mn", "2a", 0.5155, 0, 0.9782], ["H", "2a", 0.2164, 0, 0.8329], ["H", "2a", 0.3454, 0, 0.5104], ["H", "2a", 0.6886, 0, 0.4516], ["H", "4b", 0.2353, 0.3709, 0.0489], ["H", "4b", 0.447, 0.2171, 0.9539]], "relaxed_in": "r²SCAN", "starting_structure": "a calculated one from the Alexandria database"}, "ground_state": {"method": "r²SCAN", "program": "dft", "energy_above_hull_meV_per_atom": 44, "magnetic_order": "antiferromagnetic"}, "notes_on_the_results": {"notes": ["Electrons: 1.05 mₑ at 4° from [10−1], 1.49 at 23° from the normal to the bc plane and 55 along b, with a harmonic mean of 1.83. Their density-of-states mass, with all bands and valleys, is 2.82 mₑ. At the edge's own wavevector, the next band of its spin lies 1.25 eV higher. Among the states within 0.1 eV of the edge, that vertical distance falls to about 1.21 eV.", "Holes: 24.0 mₑ at 13° from the normal to the bc plane, 54 along b and 70 at 13° from c, with a harmonic mean of 40.3. Their density-of-states mass, with all bands and valleys, is 18.8 mₑ. At the edge's own wavevector, the next band of its spin lies 0.73 eV lower. Among the states within 0.1 eV of the edge, that vertical distance falls to about 0.70 eV.", "The gap of these bands, 0.81 eV, is well under HSE06's, 2.82, but HSE06 can overstate the gaps of such compounds, so either may be the nearer.", "The magnetic cell is twice as large as the crystal's primitive cell. That folds the bands, so the next band can be the same one, brought from another wavevector.", "The remaining notes are on the crystal's structure and ground state.", "A non-collinear magnetic order, of which none was calculated, is likely to be lower.", "Without a U, the gap in r²SCAN of a compound with moments on an open d shell can be several times too narrow."]}, "run_times": {"this_property": ["r²SCAN single point with band energies, 5 runs (22 atoms, 240 k-points, spin-polarised): from 10 s (bands at 263 k-points) to 35 s (bands at 207 k-points) on 16 vCPUs, summing to 92 s.", "BoltzTraP2, band interpolation and Boltzmann transport (22 atoms, 4 bands, 554 irreducible k-points): 9 s on 4 vCPUs (AMD EPYC).", "Together these used 25 vCPU-minutes."]}}